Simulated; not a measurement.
{"material": "amorphous SiO₂/largely crystalline HfO₂ with an oxide layer of 75% Ba and 25% W", "family": "dipole layers between amorphous silica and largely crystalline hafnia", "design": {"dopant": "W", "codopant": "Ba", "share": 75}, "added_cations_1e14_per_cm2": {"Ba": 5.44, "W": 1.81}, "method": "Learned potentials made this structure. NEP89 quenched the two films, and PET-MAD relaxed them, and then, with every mass set to 25 u, melted the middle of the stack at 5000 K, held it at 3200 K for 4.5 ps, cooled it to 1400 K in 9 ps and then to 100 K, and relaxed it. r²SCAN at 500 eV (PAW, Γ point, dipole correction) then relaxed it for up to 12 steps, towards 0.12 eV/Å. Atoms tagged 0 stayed where the potentials put them, and those tagged 2 moved as one body. The undoped stacks' and crystalline oxides' values were calculated beforehand in the DFT code, with the same PAW files. A threshold shift is the vacuum step of a blank, which is the same stack with a layer of HfO₂, less this stack's.", "check_against_measurements": "This method missed its check: for six elements, differences between mean shifts were 0.32 V off, where 0.25 was allowed and predicting no change gives 0.44. That supports a large change's direction, and not its size. The other quantities are unchecked. No measured shift was compared for Ba. No measured shift was compared for W.", "limits": "There is no silicon channel, gate metal or fixed charge, and the layer was put at the interface by hand. The potentials have no explicit long-range electrostatics. PET-MAD's energies favour large dipoles more than r²SCAN's do, so it probably exaggerates differences between layers. The slab's free faces can set its gap. The melt's height is fixed by an assumed volume for each oxide, which the added thickness mostly repeats.", "note": "This is one small glass. Its step scatters from glass to glass by 0.6 to 1.2 V, depending on the layer, so only the mean of many is a prediction. A state's shares are as the DFT code divides it among the atoms, and another division would give other shares.", "zero_of_the_shifts": "The blank only adds HfO₂ to HfO₂, which should shift nothing, yet its vacuum step lies 0.26 ± 0.05 V from that of the stack with no layer, for an unknown cause. So the zero of these shifts is unsure by about that much, and those from the blank were mostly more negative than the measured ones.", "threshold_shift_of_all_cells_V": {"mean": -1.109, "standard_error": 0.077, "cells": 126, "mean_from_the_stack_with_no_layer": -0.844}, "r2SCAN": {"vacuum_step_hafnia_less_silica_eV": 0.83, "slab_gap_eV": 3.104, "highest_filled_state_shares": {"O": 0.95, "Si": 0.0, "Hf": 0.05, "Ba": 0.0, "W": 0.0}, "lowest_empty_state_shares": {"O": 0.69, "Si": 0.24, "Hf": 0.0, "Ba": 0.05, "W": 0.01}, "threshold_shift_V": -2.447, "largest_force_left_eV_per_angstrom": 0.061, "dopants": {"Ba": {"effective_coordination_number": 5.58, "oxygen_bond_angstrom": 2.659, "share_of_its_oxygens_on_Si": 0.29, "share_of_its_oxygens_on_Hf": 0.57}, "W": {"effective_coordination_number": 4.24, "oxygen_bond_angstrom": 1.808, "share_of_its_oxygens_on_Si": 0.0, "share_of_its_oxygens_on_Hf": 0.33}}, "Si_O_Si_bridges": 46, "oxygens_on_one_Si": 4, "O_O_bonds": 0}, "structure_from_the_learned_potentials": {"cell_angstrom": [10.5, 10.5, 30.0], "elements": "O O O O Si O Si O O O O O Si O O Si Si Si O Si Si O O O Si O Si O O Si O O O Si O O O O O Si Si O O Si O O O O O Si Si O O O O O O Si Si O Si O O O Si Si O O Si O O Si O O Hf Hf O O O O O O O O O Hf Hf O Hf O Hf Hf Hf Hf O O Hf O Hf O O O O O O O O Hf Hf O Hf Hf Hf O O O Hf O O O O O O Hf O Hf O O O O O O Hf Hf O O O Hf O O O O Hf Hf O Ba W W O O O Ba Ba O O Ba O Ba O O O O Ba O", "tags": "10110000110111101011100100001110110111110001000101110100000011100101001011211212112221121211122221221211121222221122222121121111121221211112221211111111111111111111", "positions_angstrom": [[4.621, 7.434, 10.482], [8.443, 6.073, 7.814], [4.689, 9.794, 11.613], [3.993, 5.43, 13.326], [9.724, 2.888, 8.295], [2.887, 0.908, 8.0], [4.263, 3.494, 6.968], [10.034, 6.24, 5.804], [0.617, 9.686, 10.056], [2.45, 3.393, 12.501], [4.219, 4.968, 6.301], [9.71, 6.76, 10.168], [3.523, 1.808, 9.215], [3.363, 5.191, 10.683], [5.01, 6.736, 15.429], [7.697, 0.242, 5.825], [8.136, 0.958, 12.654], [8.454, 5.959, 6.181], [6.69, 0.773, 11.934], [1.628, 7.48, 11.78], [4.43, 8.25, 11.888], [3.634, 6.554, 8.162], [2.22, 6.694, 5.998], [6.044, 2.076, 15.709], [1.938, 1.7, 6.913], [7.77, 4.581, 5.59], [6.352, 8.117, 6.084], [4.83, 7.526, 5.94], [8.3, 4.634, 10.55], [5.747, 0.187, 10.774], [5.956, 9.769, 16.029], [3.028, 2.708, 6.212], [8.895, 8.852, 8.989], [9.096, 5.616, 9.292], [8.655, 2.882, 7.108], [9.099, 2.16, 9.631], [2.947, 8.126, 12.525], [1.57, 5.986, 12.468], [2.369, 2.058, 10.296], [9.122, 3.226, 10.892], [7.491, 9.409, 8.468], [9.236, 10.458, 5.381], [0.541, 7.594, 7.899], [1.499, 2.38, 11.597], [6.641, 9.567, 5.352], [3.904, 3.24, 8.56], [10.012, 4.357, 8.93], [6.654, 9.761, 9.816], [6.643, 8.289, 7.667], [3.424, 6.569, 9.768], [5.35, 6.231, 13.906], [1.073, 0.864, 12.125], [7.672, 0.173, 7.459], [0.195, 3.31, 11.358], [0.144, 10.117, 7.666], [0.609, 8.67, 5.498], [5.844, 3.1, 6.796], [0.024, 8.908, 8.747], [0.727, 7.261, 6.298], [7.322, 1.73, 5.273], [0.224, 10.055, 11.59], [8.465, 2.528, 12.218], [2.041, 7.338, 10.21], [1.306, 0.767, 5.741], [0.179, 10.134, 6.036], [2.869, 4.947, 12.24], [0.671, 2.4, 7.714], [0.45, 8.513, 12.203], [3.73, 6.478, 6.565], [7.495, 7.1, 5.539], [4.87, 1.215, 9.899], [7.357, 3.101, 6.179], [5.032, 5.46, 21.098], [4.911, 1.673, 21.148], [7.392, 7.138, 24.299], [0.59, 3.779, 20.401], [4.912, 0.254, 18.929], [8.54, 1.888, 24.727], [0.783, 9.308, 14.827], [8.866, 3.64, 22.914], [8.559, 8.477, 14.012], [10.152, 8.893, 21.146], [3.29, 5.385, 24.724], [0.893, 3.636, 22.721], [0.854, 8.888, 24.68], [0.778, 10.483, 20.595], [7.325, 0.79, 16.294], [8.542, 8.886, 24.727], [6.764, 3.824, 20.578], [6.141, 3.64, 22.714], [3.788, 2.048, 19.475], [6.275, 0.21, 20.475], [0.535, 7.079, 20.456], [7.393, 3.638, 24.3], [3.296, 8.892, 24.723], [6.1, 8.89, 24.668], [4.732, 8.89, 23.194], [8.465, 2.28, 17.106], [9.984, 8.889, 23.205], [3.295, 1.889, 24.723], [6.728, 5.504, 13.714], [3.612, 3.638, 22.906], [5.458, 3.372, 19.199], [10.115, 5.41, 21.197], [2.047, 8.368, 20.113], [3.616, 7.139, 22.914], [2.503, 0.388, 19.692], [4.732, 1.89, 23.194], [7.396, 0.137, 24.3], [0.851, 1.89, 24.682], [9.983, 1.889, 23.206], [2.145, 3.637, 24.304], [5.549, 8.091, 16.879], [8.777, 3.684, 19.728], [8.865, 7.142, 22.909], [6.095, 5.389, 24.671], [2.145, 7.138, 24.305], [6.142, 7.137, 22.712], [0.894, 7.141, 22.72], [7.504, 1.788, 20.579], [3.615, 0.141, 22.907], [1.244, 5.493, 19.361], [10.029, 0.028, 19.025], [2.15, 0.138, 24.306], [2.509, 3.269, 20.347], [6.13, 7.138, 20.605], [7.32, 5.728, 19.986], [10.392, 1.813, 20.948], [7.366, 8.871, 20.31], [0.848, 5.393, 24.672], [7.403, 7.777, 17.549], [8.538, 5.391, 24.724], [4.729, 5.388, 23.196], [3.66, 9.15, 19.28], [6.099, 1.891, 24.667], [3.578, 8.748, 17.235], [0.403, 2.907, 18.409], [8.93, 1.814, 18.992], [7.452, 0.308, 18.468], [8.868, 0.138, 22.914], [0.894, 0.137, 22.725], [6.143, 0.138, 22.714], [8.578, 9.012, 18.695], [9.979, 5.392, 23.2], [9.003, 9.773, 16.613], [3.799, 0.909, 15.874], [1.288, 3.333, 16.753], [9.707, 8.706, 15.328], [1.478, 2.08, 15.538], [10.325, 4.149, 16.051], [5.449, 7.623, 12.968], [8.913, 5.466, 17.894], [3.665, 5.224, 18.765], [8.167, 0.899, 14.248], [4.842, 8.98, 21.02], [8.077, 3.609, 14.772], [5.031, 7.507, 18.882], [2.232, 7.078, 15.413], [10.13, 7.103, 15.944], [2.355, 4.785, 16.467], [9.899, 7.548, 18.896], [9.166, 10.406, 11.9], [8.007, 7.29, 11.913], [3.011, 2.564, 17.668]]}, "structure_after_r2SCAN": {"cell_angstrom": [10.5, 10.5, 30.0], "elements": "O O O O Si O Si O O O O O Si O O Si Si Si O Si Si O O O Si O Si O O Si O O O Si O O O O O Si Si O O Si O O O O O Si Si O O O O O O Si Si O Si O O O Si Si O O Si O O Si O O Hf Hf O O O O O O O O O Hf Hf O Hf O Hf Hf Hf Hf O O Hf O Hf O O O O O O O O Hf Hf O Hf Hf Hf O O O Hf O O O O O O Hf O Hf O O O O O O Hf Hf O O O Hf O O O O Hf Hf O Ba W W O O O Ba Ba O O Ba O Ba O O O O Ba O", "tags": "10110000110111101011100100001110110111110001000101110100000011100101001011211212112221121211122221221211121222221122222121121111121221211112221211111111111111111111", "positions_angstrom": [[4.535, 7.367, 10.508], [8.443, 6.073, 7.814], [4.538, 9.776, 11.483], [3.865, 5.445, 13.209], [9.724, 2.888, 8.295], [2.887, 0.908, 8.0], [4.263, 3.494, 6.968], [10.034, 6.24, 5.804], [0.612, 9.693, 10.043], [2.352, 3.377, 12.474], [4.219, 4.968, 6.301], [9.671, 6.751, 10.173], [3.494, 1.819, 9.225], [3.219, 5.134, 10.604], [4.829, 6.639, 15.36], [7.697, 0.242, 5.825], [8.041, 0.939, 12.609], [8.454, 5.959, 6.181], [6.586, 0.688, 11.932], [1.491, 7.458, 11.715], [4.287, 8.252, 11.866], [3.634, 6.554, 8.162], [2.22, 6.694, 5.998], [5.766, 1.993, 15.478], [1.938, 1.7, 6.913], [7.77, 4.581, 5.59], [6.352, 8.117, 6.084], [4.83, 7.526, 5.94], [8.24, 4.611, 10.479], [5.672, 0.152, 10.741], [5.699, 9.72, 15.843], [3.028, 2.708, 6.212], [8.893, 8.849, 8.972], [9.08, 5.599, 9.296], [8.655, 2.882, 7.108], [9.057, 2.146, 9.586], [2.794, 8.13, 12.468], [1.432, 5.957, 12.374], [2.318, 2.063, 10.277], [9.031, 3.192, 10.865], [7.491, 9.409, 8.468], [9.236, 10.458, 5.381], [0.541, 7.594, 7.899], [1.425, 2.346, 11.586], [6.641, 9.567, 5.352], [3.904, 3.24, 8.56], [10.012, 4.357, 8.93], [6.61, 9.748, 9.785], [6.643, 8.289, 7.667], [3.341, 6.539, 9.756], [5.186, 6.242, 13.83], [1.06, 0.822, 12.105], [7.672, 0.173, 7.459], [0.098, 3.242, 11.341], [0.144, 10.117, 7.666], [0.609, 8.67, 5.498], [5.844, 3.1, 6.796], [0.024, 8.908, 8.747], [0.727, 7.261, 6.298], [7.322, 1.73, 5.273], [0.16, 10.048, 11.574], [8.294, 2.517, 12.137], [1.964, 7.334, 10.156], [1.306, 0.767, 5.741], [0.179, 10.134, 6.036], [2.734, 4.927, 12.172], [0.671, 2.4, 7.714], [0.32, 8.492, 12.148], [3.73, 6.478, 6.565], [7.495, 7.1, 5.539], [4.85, 1.233, 9.876], [7.357, 3.101, 6.179], [4.738, 5.444, 20.841], [4.582, 1.68, 20.892], [7.065, 7.146, 24.05], [0.292, 3.792, 20.177], [4.612, 0.254, 18.666], [8.213, 1.896, 24.478], [0.562, 9.386, 14.729], [8.539, 3.647, 22.665], [8.362, 8.633, 13.751], [9.814, 8.9, 20.854], [2.963, 5.392, 24.475], [0.565, 3.643, 22.472], [0.526, 8.895, 24.43], [0.477, 10.497, 20.363], [7.036, 0.744, 16.166], [8.214, 8.894, 24.478], [6.424, 3.84, 20.348], [5.814, 3.648, 22.465], [3.479, 2.039, 19.224], [5.957, 0.215, 20.256], [0.253, 7.08, 20.226], [7.066, 3.646, 24.051], [2.969, 8.899, 24.474], [5.773, 8.897, 24.419], [4.405, 8.898, 22.945], [8.134, 2.283, 16.933], [9.657, 8.896, 22.956], [2.968, 1.896, 24.474], [6.569, 5.548, 13.542], [3.284, 3.646, 22.657], [5.15, 3.371, 18.936], [9.802, 5.427, 20.942], [1.771, 8.342, 19.891], [3.289, 7.147, 22.665], [2.197, 0.375, 19.45], [4.404, 1.898, 22.944], [7.068, 0.145, 24.051], [0.524, 1.898, 24.433], [9.656, 1.897, 22.957], [1.818, 3.645, 24.055], [5.312, 8.067, 16.741], [8.465, 3.696, 19.508], [8.538, 7.149, 22.66], [5.768, 5.397, 24.422], [1.818, 7.146, 24.055], [5.815, 7.145, 22.463], [0.567, 7.149, 22.471], [7.172, 1.807, 20.369], [3.288, 0.149, 22.658], [0.949, 5.487, 19.122], [9.749, 0.052, 18.788], [1.823, 0.146, 24.056], [2.204, 3.262, 20.088], [5.837, 7.137, 20.382], [7.021, 5.738, 19.75], [10.074, 1.818, 20.696], [7.061, 8.87, 20.146], [0.521, 5.4, 24.423], [7.144, 7.776, 17.424], [8.211, 5.399, 24.474], [4.402, 5.396, 22.947], [3.356, 9.152, 19.058], [5.772, 1.899, 24.418], [3.296, 8.724, 17.003], [0.097, 2.904, 18.166], [8.623, 1.825, 18.815], [7.163, 0.28, 18.299], [8.541, 0.146, 22.665], [0.567, 0.145, 22.475], [5.816, 0.145, 22.465], [8.34, 9.004, 18.594], [9.652, 5.399, 22.95], [8.722, 9.738, 16.464], [3.479, 0.817, 15.682], [0.99, 3.302, 16.511], [9.461, 8.768, 15.135], [1.179, 2.061, 15.277], [10.025, 4.125, 15.815], [5.284, 7.696, 12.991], [8.66, 5.469, 17.702], [3.37, 5.217, 18.524], [8.058, 0.898, 14.19], [4.526, 8.997, 20.774], [7.759, 3.577, 14.695], [4.723, 7.496, 18.677], [1.962, 7.1, 15.363], [9.829, 7.116, 15.639], [2.047, 4.762, 16.22], [9.68, 7.55, 18.614], [9.12, 10.484, 11.803], [7.803, 7.207, 11.862], [2.694, 2.54, 17.41]]}, "run_times": ["melt and quench of 2 cells with the learned potential PET-MAD, 64 runs (164 atoms): 1,806 to 5,911 s each on 4 vCPUs (AMD EPYC, Intel Xeon).", "r²SCAN relaxation, 127 runs (164 atoms): 127 to 850 s each on 16 vCPUs (AMD EPYC, Intel Xeon).", "HSE06 single point, 4 runs (164 atoms): 457 to 719 s each on 16 vCPUs (AMD EPYC)."]}